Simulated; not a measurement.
{"formula": "CsKAgF6", "space_group": "C2", "property": "refractive index and optical absorption", "method": {"name": "r²SCAN by independent particles, moved to HSE06's gap, without excitons, local fields, phonons or spin–orbit coupling", "program": "dft", "known_error": "We have no test on magnets, and in our tests on 54 other crystals with direct gaps over 1.2 eV, it missed the refractive index measured below the gap by 3% on average."}, "notes": ["The onsets share the error of HSE06's gap. We have no test on such magnets, and in our tests on 44 magnetic insulators of 3d metals HSE06 missed the measured gap by 0.7 eV on average.", "Coordinates of k are in the reciprocal axes of the conventional cell.", "The remaining notes are on the crystal's structure and ground state.", "r²SCAN can choose the wrong magnetic order, or give one to a crystal that really has none."], "caution": "Some of these results are doubtful; see the notes after them.", "structure": {"cell": {"a": 6.456, "b": 10.674, "c": 5.902, "beta": 89.48}, "sites": [["Cs", "2a", 0, 0, 0], ["K", "2b", 0, 0.3245, 0.5], ["Ag", "2b", 0, 0.6665, 0.5], ["F", "4c", 0.1295, 0.5381, 0.318], ["F", "4c", 0.1311, 0.7944, 0.318], ["F", "4c", 0.239, 0.1689, 0.2901]], "relaxed_in": "r²SCAN", "starting_structure": "a calculated one from the Alexandria database"}, "values": {"refractive_index_at_long_wavelengths": 1.59, "electronic_permittivity": 2.53, "refractive_index_at_589_nm": 1.69, "refractive_index_at_589_nm_by_polarisation": {"at 45° from a": 1.64, "along b": 1.67, "at 44° from c": 1.77}, "birefringence_at_long_wavelengths": 0.054, "birefringence_at_589_nm": 0.126, "abbe_number": null, "onset_of_direct_absorption_at_1_per_μm_eV": 2.21, "onset_above_band_gap_eV": 0.01, "onset_of_direct_absorption_at_10_per_μm_eV": 3.97, "direct_absorption_at_589_nm_per_μm": 0, "efficiency_of_an_ideal_solar_cell_0.5_μm_thick_by_direct_absorption_percent": 4.5}, "ground_state": {"method": "r²SCAN", "program": "dft", "energy_above_hull_meV_per_atom": 56, "magnetic_order": "ferromagnetic", "kind_of_order_is_decided_in_this_method": false}, "notes_on_the_results": {"notes": ["Every transition is moved up by 1.50 eV, which makes the least direct gap 2.20 eV, as in HSE06. That is also its band gap.", "The transition across r²SCAN's least direct gap, at a point near k = (0.33, 0, −0.18), is forbidden or nearly so: its Kane energy 2|p|²/m is under 0.01 eV. No transition at that point up to 3.0 eV higher has a mean Kane energy of 1 eV.", "The polarisations' onsets lie close together: their spread, from where one reaches 1 per μm to where all do, is 0.03 eV.", "Up to 9 eV, the mean ε₂, smoothed by 0.1 eV, has peaks of 5.7 at 4.1 eV, 1.3 at 5.0 eV and 7.6 at 5.9 eV.", "The mean index rises by 0.0106 from 656 to 486 nm, for an Abbe number of 65.3, which doesn't count, since the crystal absorbs at or near those wavelengths.", "Sunlight (AM1.5G) offers 10.6 mA/cm² above the band gap of 2.20 eV, of which a film 500 nm thick on a mirror, with no reflection at its front, absorbs 2.6. With only the radiative loss of a perfect absorber with that gap, a film's efficiency would be 4.5%. That is as uncertain as the absorption near the edge.", "The shift exceeds the gap that it corrects, so the strength of the absorption near the edge is uncertain. Where that absorption is strong, the index is uncertain too, even at long wavelengths. In a magnet one shift for all transitions is crude, and those within an ion's own shell, which colour many such crystals, are missing.", "The remaining notes are on the crystal's structure and ground state.", "The magnetic order is undecided, since the lowest states are too close to rank with confidence.", "Without a U, the gap in r²SCAN of a compound with moments on an open d shell can be several times too narrow."]}, "run_times": {"this_property": ["HSE06 single point with band energies (9 atoms, 36 k-points, bands at 5 k-points, spin-polarised): 29 s on 16 vCPUs (Intel Xeon).", "r²SCAN single point with independent-particle optics (9 atoms, 192 k-points, 48-point k-mesh for the optics, 79 bands, k·p interpolation between the k-points, spin-polarised): 33 s on 16 vCPUs (Intel Xeon).", "r²SCAN single point with independent-particle optics (9 atoms, 192 k-points, 1 k-point for the optics, 14 empty bands, spin-polarised): 39 s on 16 vCPUs (Intel Xeon).", "Together these used 27 vCPU-minutes."]}}